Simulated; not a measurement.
{"conductor": "Cu (fcc)", "boundary": "Σ21 (111) twist boundary", "disorientation_deg": 21.8, "series": ["The resistance of grain boundaries in Cu (fcc): twist on (111)", "The resistance of the Σ21 (111) twist boundary in cubic conductors"], "method": "Landauer transmission at zero bias between two semi-infinite perfect crystals, from plane-wave PAW DFT in our DFT code, in r²SCAN, PBEsol and LAK (the meta-GGA of Lebeda, Aschebrock and Kümmel), all on one structure. The junction's potential comes from a slab of 154 atoms, with about 15 Å or more of each crystal, k-points that span 38 Å or more, a Gaussian smearing of 0.1 eV and no search for lower electronic states. The program then solved that slab again with Fermi–Dirac occupations at 300 K, on k-points that it chose for an error of 1% in the resistance (300 inequivalent ones in r²SCAN, where the table of runs counts the first run's). Each crystal's potential comes from a bulk run of its own. The plane waves fade out smoothly around 450 eV in r²SCAN, 360 eV in PBEsol and 570 eV in LAK. The conductance per area, G, is averaged over the electrons' energies at 300 K, with the atoms at rest, and is summed over 954 inequivalent k-points in r²SCAN, which the program refined. With G₁ and G₂ the perfect crystals' ballistic conductances, the specific resistance is 1/G − (1/G₁ + 1/G₂)/2, a formula that takes the arriving electrons' directions to be randomised. 1 fΩ m² is 10⁻¹⁵ Ω m².", "structure_found_by": "The clean boundary is flat, ordered and at 0 K. 1,524 trials on interatomic potentials, ranked by the learned potential PET-MAD, proposed its forms. r²SCAN relaxed the best in a periodic bicrystal, whose boundaries are about 13 Å apart, and this is the lowest that ended soundly, or the simplest that ties with it. It was then set between two perfect crystals at r²SCAN's lattice, which were held at the offset of that bicrystal's grains, and r²SCAN relaxed the 17 Å between them again, in a slab with about 7 Å or more of each.", "tests": "On 15 ordered grain boundaries in 11 conductors, 25 Å of each crystal in the slab changed the resistance by at most 0.5%. Relaxing a region about 10 Å thicker around each of those boundaries changed its resistance by at most 2%. As a second code, SIESTA with TBtrans repeated 200 of our smaller ordered boundaries in PBEsol, on the same structures and by the same formula. Of those, 95 had a guest, and 183 were drawn at random. It gave no result on 2 more. Our DFT code's whole resistance differed from SIESTA's by a median 1.3%, and by at most 20%.", "lab_check": "This method missed its lab check. As a share of what measured polycrystals show for each boundary crossed, which is itself uncertain by up to twofold, the median resistance of clean coincidence boundaries was about 90% in Al, 20% in Cu and 20% in Ni. Against less certain measurements it was about 50% in Au and 80% in Mo. Aluminium's coherent twin resisted 9 times as much as in its one measurement, in each of two programs. Earlier studies by this method missed too, as real boundaries in bulk metals resisted more than the calculated ones.", "results": {"r²SCAN": {"specific_resistance_fOhm_m2": 0.101, "conductance_per_fOhm_m2": 1.002, "perfect_crystal's_ballistic_conductance_per_fOhm_m2": 1.12, "percent_of_channels_reflected": 10.1, "percent_that_must_reflect_for_want_of_a_channel_at_the_same_wavevector_of_this_cell": 4.0, "program's_estimate_of_the_k_sum's_error_in_the_conductance_percent": 0.5}, "PBEsol": {"specific_resistance_fOhm_m2": 0.103, "conductance_per_fOhm_m2": 0.9989, "perfect_crystal's_ballistic_conductance_per_fOhm_m2": 1.11, "percent_of_channels_reflected": 10.3, "percent_that_must_reflect_for_want_of_a_channel_at_the_same_wavevector_of_this_cell": 4.0, "program's_estimate_of_the_k_sum's_error_in_the_conductance_percent": 0.5}, "LAK": {"specific_resistance_fOhm_m2": 0.102, "conductance_per_fOhm_m2": 1.001, "perfect_crystal's_ballistic_conductance_per_fOhm_m2": 1.12, "percent_of_channels_reflected": 10.2, "percent_that_must_reflect_for_want_of_a_channel_at_the_same_wavevector_of_this_cell": 3.0, "program's_estimate_of_the_k_sum's_error_in_the_conductance_percent": 0.3}}, "range_across_methods_as_percent_of_their_mean": 2.0, "resistivity_that_one_such_boundary_across_a_line_every_10_nm_would_add_uOhm_cm": {"r²SCAN": 1.01, "PBEsol": 1.03, "LAK": 1.02}, "the_boundary": {"about": "In r²SCAN, for the clean boundary in the periodic bicrystal. A bond joins atoms within 3.05 Å. An atom is disturbed if its neighbours lie, as a root mean square, over a tenth of the shortest bond from their places in either grain.", "lattice_constants_A": [3.576, 3.576, 3.576], "energy_J_m2": 0.409, "excess_volume_A3_per_A2": 0.12, "repeat's_area_A2": 38.8, "the_boundary's_plane_is": "no mirror or glide plane", "disturbed_atoms_per_nm2": 36.1, "net_bonds_missing_per_nm2": 5.2, "shortest_distances_A": {"bicrystal": {"Cu–Cu": 2.34}, "bulk": {"Cu–Cu": 2.53}}}, "its_electrons": {"method": "r²SCAN", "percent_reflected_at_0.15_eV_below_the_Fermi_level_at_it_and_0.15_eV_above": [11, 10, 8.9], "least_and_most_Bader_charge_e": {"between_the_crystals": {"Cu": [-0.01, 0.01]}, "in_the_lower_crystal": {"Cu": 0.0}}}, "structure": {"repeat_in_the_plane_A": [[5.7932, 3.3447, 0.0], [-5.7932, 3.3447, 0.0]], "lower_crystal": {"fills_the_heights_below_A": 4.187, "vectors_A": [[0.8276, -2.3891, 0.0], [2.4828, -0.4778, 0.0], [1.1035, -0.9556, 2.0644]], "atoms_A": [["Cu", 4.0, 4.061, 5.219]]}, "atoms_between_A": [["Cu", 4.0, 4.061, 5.22], ["Cu", -5.104, 3.581, 5.219], ["Cu", -2.62, 3.105, 5.219], ["Cu", -0.138, 2.626, 5.219], ["Cu", 2.344, 2.149, 5.219], ["Cu", -0.966, 5.017, 5.219], ["Cu", 1.517, 4.538, 5.217], ["Cu", -3.997, 2.625, 7.279], ["Cu", 0.138, 4.059, 7.279], ["Cu", 2.618, 3.582, 7.282], ["Cu", -2.344, 4.539, 7.283], ["Cu", 0.964, 1.664, 7.283], ["Cu", 5.1, 3.106, 7.285], ["Cu", -1.514, 2.149, 7.287], ["Cu", 0.414, 5.498, 9.333], ["Cu", 1.232, 3.085, 9.337], ["Cu", -2.885, 1.67, 9.346], ["Cu", -3.715, 4.053, 9.348], ["Cu", -1.24, 3.592, 9.351], ["Cu", 3.71, 2.632, 9.354], ["Cu", -0.415, 1.188, 9.366], ["Cu", 1.515, 4.495, 11.34], ["Cu", -0.958, 5.081, 11.399], ["Cu", -5.046, 3.588, 11.413], ["Cu", -0.198, 2.65, 11.424], ["Cu", -2.601, 3.083, 11.429], ["Cu", 2.311, 2.122, 11.438], ["Cu", 4.007, 4.033, 11.446], ["Cu", -1.786, 1.925, 13.558], ["Cu", -3.482, 3.835, 13.566], ["Cu", 3.192, 2.874, 13.576], ["Cu", 5.595, 3.307, 13.581], ["Cu", 0.747, 2.37, 13.591], ["Cu", -0.958, 4.222, 13.605], ["Cu", 1.515, 4.808, 13.664], ["Cu", -0.415, 1.425, 15.638], ["Cu", -2.083, 3.326, 15.65], ["Cu", -1.24, 5.711, 15.654], ["Cu", 2.078, 1.904, 15.657], ["Cu", 2.908, 4.288, 15.658], ["Cu", -4.561, 2.873, 15.667], ["Cu", 0.414, 3.804, 15.671], ["Cu", 4.28, 3.808, 17.717], ["Cu", -0.694, 2.852, 17.719], ["Cu", 0.964, 0.949, 17.721], ["Cu", -2.344, 4.763, 17.721], ["Cu", -3.175, 2.376, 17.722], ["Cu", 0.138, 5.243, 17.726], ["Cu", 1.796, 3.332, 17.725], ["Cu", 3.174, 2.853, 19.785], ["Cu", 5.655, 3.331, 19.785], ["Cu", -3.449, 3.809, 19.785], ["Cu", -0.966, 4.286, 19.786], ["Cu", 1.517, 4.764, 19.787], ["Cu", -1.794, 1.896, 19.784], ["Cu", 0.689, 2.376, 19.786]], "upper_crystal": {"fills_the_heights_above_A": 20.818, "vectors_A": [[1.6552, -1.9113, 0.0], [2.4828, 0.4778, 0.0], [1.3793, -0.4778, 2.0644]], "atoms_A": [["Cu", 1.793, 3.33, 17.721]]}}, "run_times": ["r²SCAN relaxation between two leads, in our DFT code (98 atoms): 10 s on one H200.", "r²SCAN transmission in our DFT code (154 atoms): 739 s on one H200.", "PBEsol transmission in our DFT code (154 atoms): 297 s on one H200.", "LAK transmission in our DFT code (154 atoms): 1,495 s on one H200."]}